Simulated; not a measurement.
{"formula": "SrAg3S3", "space_group": "R-3", "property": "Bader charges", "method": {"name": "r²SCAN, with Bader's analysis of the density", "program": "our DFT code", "known_error": "In our tests on over 100 crystals, our DFT code's and VASP's mean charges of an element differed by 0.01 e in the median, and by about 0.3 e at most, in perchlorates, where our DFT code's match a calculation with all the electrons."}, "notes": ["A Bader charge is not an oxidation state: in a salt it's usually smaller, and in an alloy it also counts how the atoms share the space.", "Our own script averages the atoms' charges, and gives any maximum of the density on a bond between two like atoms of a non-metal or metalloid to those atoms.", "Electrons between the atoms, as in an electride, count as an atom's unless the density has a maximum there."], "structure": {"cell": {"a": 7.285, "c": 21.285}, "sites": [["Ag", "18f", 0.0019, 0.318, 0.1203], ["Sr", "6c", 0, 0, 0.3336], ["S", "18f", 0.0013, 0.3454, 0.9149]], "relaxed_in": "r²SCAN", "starting_structure": "a calculated one from the Alexandria database"}, "values": {"mean_charges_e": {"Ag": 0.41, "Sr": 1.52, "S": -0.92}, "mean_basin_volumes_Å3": {"Ag": 20.7, "Sr": 18.4, "S": 27.0}}, "ground_state": {"method": "r²SCAN", "program": "our DFT code", "energy_above_hull_meV_per_atom": 101, "magnetic_order": "none"}, "run_times": {"this_property": ["Our DFT code, r²SCAN single point with Bader charges (14 atoms, 320 k-points): 22 s on 16 vCPUs (Intel Xeon)."]}}